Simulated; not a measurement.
{"material": "AuPb₂ on AlN(0001)", "family": "contacts to nitride semiconductors", "design": {"semiconductor": "AlN", "face": "(0001)", "contact": "AuPb2"}, "name": "AuPb₂ on AlN(0001)", "semiconductor": "AlN", "semiconductor_face": "(0001)", "contact": "AuPb2", "contact_structure": "relaxed from COD 9009123", "contact_space_group": "I4/mcm", "spin": "none, so any magnetic order is left out", "terminating_element": null, "segregated_element": null, "method": "Periodic cells of alternating semiconductor and contact, each with two interfaces and its own orientation of the contact, which takes the strain. The learned potential PET-MAD chose each cell's endings and arrangement. Our DFT code then relaxed all but the semiconductor's middle in r²SCAN (with that build's own PAW datasets, at 510 eV). That build's own runs of the bulk crystals set its energies and levels against tables of the crystals' lattices, energies of formation and HSE06 band edges. Those tables and the comparison with measurements were made beforehand, with older builds of our DFT code. The potential searched the cell twice, on slabs with 6 and with 12 Å of the contact, and the first structure was kept unless the second was over 0.02 J/m² lower by that potential. A barrier joins r²SCAN's Fermi level to the bulk's HSE06 band edges through the electrostatic potential in that middle, with spin–orbit coupling in the valence edge. It is the named face's, and the interface energy is the mean of that face's and the opposite one's. The interface energy is against the bulk semiconductor and the strained contact, whose strain energy is the learned potential's, at the chemical potentials given, which are in the middle of any range that is left free, and against the pure element for any added atoms. That with no reservoir has each cell at the potentials that favour it least, of those that the two crystals allow. A relaxation has settled once its forces are under 0.12 eV/Å and the next step promises under 0.03 eV, or once they are under 0.35 eV/Å and two steps have gained under 0.03 eV.", "check_against_measurements": {"summary": "This method failed its comparison with measurements on such contacts. Against published electron barriers of 13 contacts on GaN and AlN, it was 1.16 eV off (root mean square), though studies of n-type and p-type layers differ by more than that among themselves. Within one study, the difference between two contacts was 1.00 eV off, which is worse than the 0.42 eV of predicting none. AlGaN₂, BN, most compounds and interface energies are unchecked. That comparison came before the search was made to favour stoichiometric faces, and a rerun of most of its cases was still worse than predicting none. The calculated gaps of GaN and AlN are 3.15 and 5.61 eV, against a measured 3.43 (Liu et al., MRS Proceedings) and 6.02 (Physical Review B 82, 075208, 2010). So these values are this method's, and aren't known to be a real contact's.", "properties": {}}, "notes": ["with one cell, the barrier is that of the arrangement found, and another search could give a different one", "on this polar face the barrier is rough, as the potential's slope in the semiconductor's middle is followed in a straight line to the face", "every interface is clean and at 0 K; the search lets the outer 3 to 4 Å of each crystal mix, which for a reactive metal can take up most or all of the contact, as that may be only 11 Å thick", "the search is short and can miss the lowest arrangement, and the barriers have no image lowering or band bending", "the k-mesh is shifted to leave out the zone's centre, so states at a band's very edge aren't sampled; a negative barrier means that the Fermi level lies in the band, and its size is rough", "VASP supplied the band edges' small steps from the k-mesh to the true extrema, and the spin–orbit shift", "in choosing the cells, any more or less N than a stoichiometric face has was priced at whichever end of the semiconductor's range of chemical potentials favours it least", "the search could add or remove outer atoms, so the element that meets the contact needn't be the one that usually ends this face"], "electron_barrier_eV": 2.45, "hole_barrier_eV": 3.16, "hse06_band_gap_eV": 5.61, "interface_energy_J_per_m2": 1.92, "interface_energy_with_no_reservoir_J_per_m2": 1.96, "values_are": "means over the cells", "cells_without_a_result": 0, "barrier_standard_error_eV": 0.27, "barrier_standard_error_is": "from the 0.27 eV by which such a contact's cells usually scatter", "chemical_potentials_against_the_elements_eV": {"Al": -1.63, "N": -1.63, "Au": -0.12, "Pb": -0.06}, "cells": [{"contact_face": "(112)", "contact_strains_percent": [4.0, 2.9], "area_angstrom2": 66.8, "formula": "Al72Au12N72Pb19", "electron_barrier_eV": 2.45, "hole_barrier_eV": 3.16, "interface_energy_J_per_m2": 1.92, "rough_electron_barrier_at_the_opposite_face_eV": 4.07, "k_mesh": [4, 4, 1], "largest_force_eV_per_angstrom": 0.108, "relaxation_settled": true, "thickest_mixed_layer_angstrom": 0.0, "contact_atoms": 31, "contact_atoms_over_3.6_angstrom_from_the_semiconductors": 19, "structure_from_the_learned_potential": {"lattice_angstrom": [[6.212, 0.0, 0.0], [-0.0, 10.759, 0.0], [0.966, -1.36, 35.077]], "species": ["Pb", "Au", "Au", "Pb", "Pb", "Pb", "Pb", "Pb", "Au", "Au", "Pb", "N", "N", "N", "N", "N", "N", "N", "N", "Al", "Al", "Al", "Al", "Al", "Al", "Al", "Al", "N", "N", "N", "N", "N", "N", "N", "N", "Al", "Al", "Al", "Al", "Al", "Al", "Al", "Al", "N", "N", "N", "N", "N", "N", "N", "N", "Al", "Al", "Al", "Al", "Al", "Al", "Al", "Al", "N", "N", "N", "N", "N", "N", "N", "N", "Al", "Al", "Al", "Al", "Al", "Al", "Al", "Al", "N", "N", "N", "N", "N", "N", "N", "N", "Al", "Al", "Al", "Al", "Al", "Al", "Al", "Al", "N", "N", "N", "N", "N", "N", "N", "N", "Al", "Al", "Al", "Al", "Al", "Al", "Al", "Al", "N", "N", "N", "N", "N", "N", "N", "N", "Al", "Al", "Al", "Al", "Al", "Al", "Al", "Al", "N", "N", "N", "N", "N", "N", "N", "N", "Al", "Al", "Al", "Al", "Al", "Al", "Al", "Al", "N", "N", "N", "N", "N", "N", "N", "N", "Al", "Al", "Al", "Al", "Al", "Al", "Al", "Al", "Au", "Au", "Au", "Au", "Pb", "Pb", "Pb", "Pb", "Pb", "Pb", "Au", "Au", "Pb", "Pb", "Au", "Au", "Pb", "Pb", "Pb", "Pb"], "cartesian_positions_angstrom": [[0.442, 3.939, -15.365], [3.676, 5.056, -15.042], [3.687, 10.391, -14.969], [0.452, 0.476, -15.052], [2.562, 7.793, -13.972], [4.709, 2.471, -12.549], [0.015, 5.683, -12.499], [1.634, 2.552, -12.501], [3.22, 5.246, -12.444], [3.208, 10.57, -12.371], [6.11, 9.109, -11.976], [3.106, 5.382, -10.282], [1.485, 8.108, -10.246], [4.717, 8.116, -10.234], [4.666, 2.667, -10.226], [0.001, 5.382, -10.218], [3.1, 10.753, -10.198], [6.201, 10.698, -10.192], [1.55, 2.67, -10.212], [3.097, 7.226, -9.821], [4.655, 4.475, -9.69], [1.558, 4.482, -9.684], [6.209, 1.744, -9.672], [3.112, 1.779, -9.646], [1.564, 9.86, -9.609], [0.001, 7.173, -9.606], [4.631, 9.87, -9.578], [3.106, 7.178, -7.835], [4.658, 4.479, -7.781], [1.557, 4.48, -7.779], [0.001, 1.785, -7.763], [3.108, 1.791, -7.75], [1.56, 9.867, -7.716], [6.21, 7.164, -7.722], [4.648, 9.868, -7.7], [3.108, 5.394, -7.207], [1.566, 8.06, -7.183], [1.552, 2.69, -7.18], [4.644, 8.058, -7.178], [4.662, 2.69, -7.178], [6.212, 5.369, -7.176], [0.002, 10.759, -7.153], [3.102, 0.007, -7.133], [0.0, -0.001, -5.256], [3.105, 0.004, -5.246], [1.553, 2.692, -5.275], [6.212, 5.372, -5.274], [4.659, 2.691, -5.274], [3.106, 5.382, -5.291], [1.558, 8.064, -5.274], [4.654, 8.063, -5.271], [4.658, 9.858, -4.681], [1.552, 9.858, -4.68], [6.212, 1.794, -4.681], [4.657, 4.484, -4.687], [3.106, 1.798, -4.679], [1.556, 4.484, -4.687], [6.212, 7.169, -4.69], [3.105, 7.169, -4.681], [4.659, 9.863, -2.781], [1.553, 9.863, -2.781], [6.212, 1.793, -2.781], [4.659, 4.483, -2.781], [3.106, 1.793, -2.781], [1.553, 4.483, -2.781], [6.212, 7.173, -2.781], [3.106, 7.173, -2.781], [0.0, 0.0, -2.193], [3.106, 0.0, -2.193], [1.553, 2.69, -2.193], [6.212, 5.38, -2.193], [4.659, 2.69, -2.193], [3.106, 5.38, -2.193], [1.553, 8.069, -2.193], [4.659, 8.069, -2.193], [0.0, 0.0, -0.294], [3.106, 0.0, -0.294], [1.553, 2.69, -0.294], [6.212, 5.38, -0.294], [4.659, 2.69, -0.294], [3.106, 5.38, -0.294], [1.553, 8.069, -0.294], [4.659, 8.069, -0.294], [4.659, 9.863, 0.294], [1.553, 9.863, 0.294], [6.212, 1.793, 0.294], [4.659, 4.483, 0.294], [3.106, 1.793, 0.294], [1.553, 4.483, 0.294], [6.212, 7.173, 0.294], [3.106, 7.173, 0.294], [4.659, 9.863, 2.193], [1.553, 9.863, 2.193], [6.212, 1.793, 2.193], [4.659, 4.483, 2.193], [3.106, 1.793, 2.193], [1.553, 4.483, 2.193], [6.212, 7.173, 2.193], [3.106, 7.173, 2.193], [0.0, 0.0, 2.781], [3.106, 0.0, 2.781], [1.553, 2.69, 2.781], [6.212, 5.38, 2.781], [4.659, 2.69, 2.781], [3.106, 5.38, 2.781], [1.553, 8.069, 2.781], [4.659, 8.069, 2.781], [0.004, 0.0, 4.691], [3.104, 0.001, 4.692], [1.55, 2.689, 4.691], [6.214, 5.38, 4.692], [4.661, 2.689, 4.694], [3.103, 5.379, 4.692], [1.55, 8.071, 4.691], [4.661, 8.071, 4.693], [4.66, 9.869, 5.258], [1.553, 9.862, 5.268], [6.213, 1.79, 5.267], [4.66, 4.485, 5.257], [3.104, 1.795, 5.259], [1.552, 4.479, 5.265], [6.213, 7.171, 5.262], [3.104, 7.176, 5.254], [3.105, 7.183, 7.164], [4.66, 9.88, 7.17], [4.658, 4.494, 7.171], [3.105, 1.802, 7.172], [6.211, 7.166, 7.185], [-0.0, 1.784, 7.189], [1.554, 4.471, 7.189], [1.557, 9.856, 7.193], [4.657, 8.089, 7.712], [4.658, 2.702, 7.724], [3.104, 5.395, 7.72], [3.108, 0.017, 7.738], [0.002, 5.369, 7.74], [1.553, 8.059, 7.743], [0.004, 10.748, 7.755], [1.551, 2.673, 7.752], [4.664, 8.125, 9.615], [4.668, 2.734, 9.632], [3.083, 5.427, 9.637], [3.095, 0.049, 9.658], [1.534, 8.024, 9.688], [0.018, 5.346, 9.687], [0.026, 10.717, 9.702], [1.534, 2.638, 9.697], [6.151, 7.152, 10.198], [1.593, 4.436, 10.221], [6.158, 1.76, 10.243], [1.604, 9.82, 10.248], [4.607, 4.52, 10.271], [3.151, 7.221, 10.273], [4.618, 9.905, 10.304], [3.152, 1.838, 10.31], [4.626, 6.343, 12.402], [4.831, 1.03, 12.449], [3.073, 9.016, 12.447], [3.077, 3.685, 12.448], [0.013, 8.741, 12.936], [0.045, 3.939, 12.98], [1.744, 0.956, 13.371], [2.655, 6.271, 14.502], [4.482, 2.555, 15.343], [4.442, 10.04, 15.327], [1.625, 8.959, 15.327], [1.647, 3.525, 15.37], [5.805, 6.35, 15.863], [1.376, 0.826, 16.89], [5.999, 3.861, 17.558], [6.016, 8.845, 17.612], [3.018, 7.967, 17.764], [3.021, 4.708, 17.725], [4.502, 0.923, 18.605], [6.444, 6.354, 19.372]]}, "structure_relaxed_in_r2scan": {"lattice_angstrom": [[6.212, 0.0, 0.0], [0.0, 10.759, 0.0], [0.862, -1.344, 34.961]], "species": ["Pb", "Au", "Au", "Pb", "Pb", "Pb", "Pb", "Pb", "Au", "Au", "Pb", "N", "N", "N", "N", "N", "N", "N", "N", "Al", "Al", "Al", "Al", "Al", "Al", "Al", "Al", "N", "N", "N", "N", "N", "N", "N", "N", "Al", "Al", "Al", "Al", "Al", "Al", "Al", "Al", "N", "N", "N", "N", "N", "N", "N", "N", "Al", "Al", "Al", "Al", "Al", "Al", "Al", "Al", "N", "N", "N", "N", "N", "N", "N", "N", "Al", "Al", "Al", "Al", "Al", "Al", "Al", "Al", "N", "N", "N", "N", "N", "N", "N", "N", "Al", "Al", "Al", "Al", "Al", "Al", "Al", "Al", "N", "N", "N", "N", "N", "N", "N", "N", "Al", "Al", "Al", "Al", "Al", "Al", "Al", "Al", "N", "N", "N", "N", "N", "N", "N", "N", "Al", "Al", "Al", "Al", "Al", "Al", "Al", "Al", "N", "N", "N", "N", "N", "N", "N", "N", "Al", "Al", "Al", "Al", "Al", "Al", "Al", "Al", "N", "N", "N", "N", "N", "N", "N", "N", "Al", "Al", "Al", "Al", "Al", "Al", "Al", "Al", "Au", "Au", "Au", "Au", "Pb", "Pb", "Pb", "Pb", "Pb", "Pb", "Au", "Au", "Pb", "Pb", "Au", "Au", "Pb", "Pb", "Pb", "Pb"], "cartesian_positions_angstrom": [[0.479, 3.94, -15.377], [3.824, 5.108, -14.973], [3.834, 10.38, -14.9], [0.484, 0.612, -15.078], [2.498, 7.813, -14.009], [4.697, 2.527, -12.599], [0.003, 5.672, -12.478], [1.619, 2.613, -12.506], [3.209, 5.232, -12.41], [3.216, 10.587, -12.34], [6.084, 9.159, -11.985], [3.099, 5.382, -10.244], [1.491, 8.108, -10.234], [4.713, 8.117, -10.226], [4.666, 2.673, -10.224], [-0.005, 5.385, -10.201], [3.096, 10.755, -10.183], [6.197, 10.699, -10.175], [1.547, 2.677, -10.194], [3.095, 7.224, -9.809], [4.651, 4.47, -9.684], [1.552, 4.481, -9.672], [6.205, 1.753, -9.684], [3.112, 1.79, -9.661], [1.561, 9.859, -9.61], [0.003, 7.179, -9.611], [4.627, 9.871, -9.574], [3.106, 7.178, -7.817], [4.655, 4.479, -7.768], [1.552, 4.482, -7.762], [-0.002, 1.782, -7.757], [3.106, 1.789, -7.747], [1.559, 9.867, -7.709], [6.208, 7.164, -7.718], [4.644, 9.866, -7.692], [3.106, 5.393, -7.204], [1.564, 8.062, -7.185], [1.55, 2.688, -7.186], [4.644, 8.058, -7.176], [4.66, 2.688, -7.184], [6.208, 5.37, -7.175], [-0.0, 10.759, -7.158], [3.099, 0.008, -7.137], [-0.001, 0.001, -5.253], [3.103, 0.006, -5.242], [1.552, 2.691, -5.272], [6.21, 5.374, -5.267], [4.659, 2.691, -5.271], [3.105, 5.384, -5.282], [1.557, 8.065, -5.268], [4.653, 8.064, -5.264], [4.658, 9.86, -4.688], [1.551, 9.859, -4.686], [6.211, 1.795, -4.688], [4.656, 4.483, -4.693], [3.105, 1.799, -4.686], [1.554, 4.483, -4.694], [6.212, 7.17, -4.695], [3.104, 7.17, -4.686], [4.659, 9.863, -2.781], [1.553, 9.863, -2.781], [6.212, 1.793, -2.781], [4.659, 4.483, -2.781], [3.106, 1.793, -2.781], [1.553, 4.483, -2.781], [6.212, 7.173, -2.781], [3.106, 7.173, -2.781], [0.0, 0.0, -2.193], [3.106, 0.0, -2.193], [1.553, 2.69, -2.193], [6.212, 5.38, -2.193], [4.659, 2.69, -2.193], [3.106, 5.38, -2.193], [1.553, 8.069, -2.193], [4.659, 8.069, -2.193], [0.0, 0.0, -0.294], [3.106, 0.0, -0.294], [1.553, 2.69, -0.294], [6.212, 5.38, -0.294], [4.659, 2.69, -0.294], [3.106, 5.38, -0.294], [1.553, 8.069, -0.294], [4.659, 8.069, -0.294], [4.659, 9.863, 0.294], [1.553, 9.863, 0.294], [6.212, 1.793, 0.294], [4.659, 4.483, 0.294], [3.106, 1.793, 0.294], [1.553, 4.483, 0.294], [6.212, 7.173, 0.294], [3.106, 7.173, 0.294], [4.659, 9.863, 2.193], [1.553, 9.863, 2.193], [6.212, 1.793, 2.193], [4.659, 4.483, 2.193], [3.106, 1.793, 2.193], [1.553, 4.483, 2.193], [6.212, 7.173, 2.193], [3.106, 7.173, 2.193], [0.0, 0.0, 2.781], [3.106, 0.0, 2.781], [1.553, 2.69, 2.781], [6.212, 5.38, 2.781], [4.659, 2.69, 2.781], [3.106, 5.38, 2.781], [1.553, 8.069, 2.781], [4.659, 8.069, 2.781], [0.002, -0.003, 4.686], [3.102, -0.001, 4.687], [1.548, 2.686, 4.685], [6.213, 5.376, 4.684], [4.659, 2.688, 4.688], [3.102, 5.378, 4.686], [1.548, 8.068, 4.684], [4.659, 8.069, 4.687], [4.658, 9.866, 5.266], [1.552, 9.857, 5.275], [6.211, 1.785, 5.273], [4.658, 4.484, 5.264], [3.102, 1.792, 5.266], [1.55, 4.475, 5.271], [6.211, 7.166, 5.268], [3.102, 7.174, 5.261], [3.1, 7.178, 7.158], [4.657, 9.872, 7.167], [4.655, 4.488, 7.165], [3.099, 1.797, 7.167], [6.207, 7.155, 7.176], [-0.006, 1.773, 7.182], [1.55, 4.464, 7.181], [1.556, 9.847, 7.188], [4.654, 8.08, 7.732], [4.654, 2.697, 7.739], [3.1, 5.39, 7.741], [3.105, 0.012, 7.758], [-0.0, 5.359, 7.768], [1.546, 8.047, 7.765], [0.002, 10.736, 7.779], [1.544, 2.667, 7.771], [4.662, 8.113, 9.616], [4.664, 2.728, 9.628], [3.081, 5.426, 9.633], [3.095, 0.049, 9.661], [1.522, 8.01, 9.686], [0.013, 5.331, 9.695], [0.021, 10.701, 9.705], [1.52, 2.633, 9.694], [6.141, 7.134, 10.226], [1.6, 4.431, 10.253], [6.148, 1.746, 10.251], [1.608, 9.805, 10.269], [4.596, 4.512, 10.302], [3.146, 7.218, 10.302], [4.608, 9.888, 10.323], [3.146, 1.841, 10.317], [4.633, 6.362, 12.41], [4.903, 1.106, 12.458], [3.015, 9.027, 12.396], [3.053, 3.647, 12.382], [-0.032, 8.726, 13.071], [0.076, 4.074, 13.111], [1.743, 0.976, 13.525], [2.736, 6.305, 14.6], [4.501, 2.619, 15.299], [4.45, 10.159, 15.263], [1.739, 8.995, 15.312], [1.729, 3.561, 15.4], [5.85, 6.367, 15.825], [1.488, 0.832, 16.85], [5.99, 3.877, 17.475], [6.054, 8.954, 17.5], [3.106, 8.017, 17.724], [3.044, 4.804, 17.724], [4.546, 1.004, 18.458], [6.424, 6.394, 19.328]]}}], "run_times": ["structure search with the learned potential PET-MAD (178 atoms): 696 s on 16 vCPUs (AMD EPYC).", "structure search with the learned potential PET-MAD (175 atoms): 1,040 s on 16 vCPUs (AMD EPYC).", "r²SCAN relaxation of a contact's cell in our DFT code (175 atoms): 104 s on 16 vCPUs (AMD EPYC).", "r²SCAN single point of a contact's cell in our DFT code (175 atoms): 83 s on 16 vCPUs (AMD EPYC).", "r²SCAN single point of the bulk semiconductor in our DFT code (4 atoms): 5 s on 16 vCPUs (Intel Xeon).", "r²SCAN single points of the bulk references in our DFT code, 4 runs (1 to 6 atoms): 3 to 10 s each on 8 vCPUs (AMD EPYC, Intel Xeon).", "r²SCAN single points of the bulk references in our DFT code, 2 runs (1 to 2 atoms): 4 to 7 s each on 16 vCPUs (AMD EPYC)."]}